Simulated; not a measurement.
{"formula": "YZnB5O10", "space_group": "P2_1/c", "property": "spin–orbit splittings at the band edges", "method": {"name": "r²SCAN with spin–orbit coupling", "program": "dft", "known_error": "In our tests on 11 semiconductors with no atom heavier than tellurium, r²SCAN's split-off energies were typically 5% under the measured ones (in Carrier and Wei, arXiv:cond-mat/0403409), while its gaps are usually too narrow, and its spin splittings have had only one test against measurement (Sakano et al., arXiv:1205.3005)."}, "notes": ["The bands, and so the gap, were made self-consistent with spin–orbit coupling, with no atom moved.", "The crystal has an inversion, which with time reversal keeps every level twofold, so no band's spins are split.", "Coordinates of k are in the reciprocal axes of the conventional cell.", "The remaining notes are on the crystal's structure and ground state.", "The gap in r²SCAN is typically 20 to 30% too narrow, by our tests."], "structure": {"cell": {"a": 8.54, "b": 7.599, "c": 12.257, "beta": 130.39}, "sites": [["Y", "4e", 0.056, 0.1824, 0.2408], ["Zn", "4e", 0.4789, 0.5908, 0.8728], ["B", "4e", 0.085, 0.6756, 0.6034], ["B", "4e", 0.151, 0.6027, 0.9906], ["B", "4e", 0.28, 0.0315, 0.0573], ["B", "4e", 0.3366, 0.5734, 0.254], ["B", "4e", 0.4768, 0.1878, 0.9119], ["O", "4e", 0.0248, 0.732, 0.9769], ["O", "4e", 0.0967, 0.1086, 0.9212], ["O", "4e", 0.116, 0.5565, 0.871], ["O", "4e", 0.1865, 0.7021, 0.2249], ["O", "4e", 0.2349, 0.5308, 0.6506], ["O", "4e", 0.3056, 0.532, 0.1219], ["O", "4e", 0.3118, 0.0927, 0.801], ["O", "4e", 0.3286, 0.6249, 0.5094], ["O", "4e", 0.4225, 0.1521, 0.4303], ["O", "4e", 0.4577, 0.1483, 0.1396]], "relaxed_in": "r²SCAN", "starting_structure": "a calculated one from the Open Quantum Materials Database"}, "values": {"r²SCAN_gap_without_the_coupling_eV": 5.98, "r²SCAN_gap_with_the_coupling_eV": 5.98, "valence_top_at": "near k = (0.08, 0.33, −0.17)", "conduction_bottom_at": "Γ", "valence_spin_splitting_meV": 0, "valence_spin_splitting_coefficient_α_eV_Å": 0, "conduction_spin_splitting_meV": 0, "conduction_spin_splitting_coefficient_α_eV_Å": 0}, "ground_state": {"method": "r²SCAN", "program": "dft", "energy_above_hull_meV_per_atom": 0, "magnetic_order": "none"}, "notes_on_the_results": {"notes": ["Without the coupling, neither edge is a threefold level that lies clear of the other bands, so no split-off energy is given."]}, "run_times": {"this_property": ["r²SCAN+SOC single point with band energies (68 atoms, 3×3×3 k-mesh, with a search for the band edges over many further k-points): 55 s on 16 vCPUs (AMD EPYC)."]}}